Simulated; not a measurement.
{"formula": "Mn3Sb", "space_group": "Pm-3m", "property": "orbital make-up of the electronic states", "method": {"name": "r²SCAN, with Löwdin's projections of the states", "program": "our DFT code", "known_error": "In our tests on 61 crystals, our DFT code and VASP agreed within 0.05 eV on a centre and 1 point on a share nine times in ten, but another choice of orbitals often changes a share by 10 to 60% of itself, and typically moves a centre by 0.1 eV, or by 0.3 for an early metal's d and 0.7 for a metal's p."}, "notes": ["Our DFT code projects the states on free atoms' orbitals, made orthogonal by Löwdin's method, and our own script averages over energy, so counts and shares are approximate.", "A shell's centre is the mean energy of the middle 80% of its filled states, over all its element's atoms, and its marks are the means around their 10% and 90% points. Its count includes its share of the bonds, so a formally empty shell has one too.", "Energies are from the Fermi level, and states are counted down to −12 eV, or −17 for Sb 5s and Sb 5p. A shell may have gaps between its marks, so its centre is a mean and needn't be a level. Weight in a distant band can pull a mark far out, and the centre too.", "Densities of states are of both spins, and are converged to about 5%, except beside narrow peaks and in dips. Those at the Fermi level are averaged over about 0.1 eV, so beside a steep edge they take in its tail.", "The rest of the states lies in shells that aren't named, such as most elements' outer s, or in no orbital, as between the atoms. Most metals' empty p shells aren't projected on, so their neighbours' counts and shares take in part of that weight.", "These states are calculated without spin–orbit coupling, which would split Sb 5p.", "The remaining notes are on the crystal's structure and ground state.", "r²SCAN can give a metal moments that are too large, or that the real one lacks, and can choose the wrong order.", "r²SCAN's large moments on Mn made several metals' volumes over 5% too large in our tests."], "caution": "The crystal's structure or ground state is in some doubt; see the notes after the results.", "structure": {"cell": {"a": 4.022}, "sites": [["Mn", "3c", 0, 0.5, 0.5], ["Sb", "1a", 0, 0, 0]], "relaxed_in": "r²SCAN", "starting_structure": "a calculated one from the Materials Project"}, "values": {"filled_shells": {"Mn 3d": {"electrons_per_atom": 5.7, "centre_eV": -3.01, "lower_mark_eV": -4.7, "upper_mark_eV": -0.8}, "Sb 5s": {"electrons_per_atom": 1.7, "centre_eV": -10.61, "lower_mark_eV": -11.8, "upper_mark_eV": -4.7}, "Sb 5p": {"electrons_per_atom": 4.1, "centre_eV": -4.4, "lower_mark_eV": -6.6, "upper_mark_eV": -1.3}}, "states_at_the_fermi_level_per_eV_per_atom": 0.75, "mean_states_per_eV_per_atom_in_ranges_from_the_fermi_level": {"−1.5 to 0 eV": 0.65, "−0.3 to 0 eV": 0.89, "0 to 0.3 eV": 0.63, "0 to 1.5 eV": 0.75}, "shares_at_the_fermi_level_percent": {"Mn 3d": 79, "Sb 5p": 5, "Sb 5s": 1, "the rest": 15}, "states_at_the_fermi_level_per_eV_per_atom_of_its_element": {"Mn 3d": 0.79, "Sb 5s": 0.018, "Sb 5p": 0.14}}, "ground_state": {"method": "r²SCAN", "program": "our DFT code", "energy_above_hull_meV_per_atom": 57, "magnetic_order": "ferrimagnetic"}, "notes_on_the_results": {"notes": ["Within 1.5 eV of the Fermi level the density of states, per eV and atom and averaged over about 0.1 eV, is highest (1.30) at the upper end of that range. Within 1.5 eV of the Fermi level it is lowest (0.44) at −1.45 eV.", "The remaining notes are on the crystal's structure and ground state.", "The crystal lies 57 meV per atom above another structure of this formula, one built by analogy with a form of Mn₃As, in space group Cmcm.", "A non-collinear magnetic order, of which none was calculated, is likely to be lower.", "In its magnetic order, a distortion strains the crystal by up to 1.5%, which is averaged out in the structure that is given."]}, "run_times": {"this_property": ["Our DFT code, r²SCAN single point with density of states (4 atoms, 9×9×9 k-mesh, 4,624-point k-mesh for the density of states, spin-polarised): 48 s on 4 vCPUs (AMD EPYC)."]}}